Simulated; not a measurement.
{"formula": "Cs4PbBr6", "space_group": "R-3c", "property": "the electronic and static permittivities, Born charges and optical vibrations at Γ", "method": {"name": "the dielectric response, starting from the crystal as relaxed in B3LYP", "program": "our DFT code", "run_in": "B3LYP", "by_quantity": ["birefringence: B3LYP, of the electrons alone, at long wavelengths; in size", "refractive index: B3LYP, of the electrons alone, at long wavelengths"], "in_general": "Perturbation theory gives the electronic permittivity and, except in most magnets, the Born charges. Where it can't take the ground state's functional, another stands in. Harmonic vibrations give the ions' part. Against measurements, r²SCAN's electronic permittivity was typically 5% off (HSE06's 2%), at worst 31% high or 66% low, and the top frequency 3%. Across 120 crystals, r²SCAN's static permittivity was typically 4% off below 20, and 21% above. Our DFT code gives the electrons' response and force constants. A repeat uses VASP. Our own scripts take slopes where runs give only forces or Berry phases, impose symmetry and sum rules, find the modes, and apply Gonze and Lee's formulas.", "caveats": ["Our DFT code calculated the response to a field and the vibrations at Γ by perturbation theory in B3LYP, for the relaxed crystal. The force constants come from a coarser k-mesh than usual, and are corrected by the change that r²SCAN shows between the two. The field's k-mesh was a little too coarse. So the response is corrected by two thirds of the change that r²SCAN shows from that mesh to a converged one, since HSE06's electronic permittivity changed by about that share in our tests.", "Those differ slightly, which adds to the error of any difference between the runs, and can by itself fail a check."]}, "caution": "Some of these results are doubtful; see the notes after them.", "structure": {"cell": {"a": 14.299, "c": 17.764}, "sites": [["Cs", "6a", 0, 0, 0.25], ["Cs", "18e", 0.373, 0, 0.25], ["Pb", "6b", 0, 0, 0], ["Br", "36f", 0.0289, 0.1892, 0.399]], "relaxed_in": "B3LYP", "starting_structure": "a measured one from the Crystallography Open Database"}, "values": {"electronic_permittivity": 2.73, "static_permittivity": 9.8, "refractive_index": 1.651, "birefringence": 0.014, "lowest_optical_vibration_at_Γ_in_cm⁻¹": 19, "highest_vibration_at_Γ_without_the_longitudinal_shift_in_cm⁻¹": 115, "highest_vibration_at_Γ_with_the_longitudinal_shift_in_cm⁻¹": 117}, "notes_on_the_results": {"notes": ["Our DFT code calculated the response to a field and the vibrations at Γ by perturbation theory in B3LYP, for the relaxed crystal. The force constants come from a coarser k-mesh than usual, and are corrected by the change that r²SCAN shows between the two. The field's k-mesh was a little too coarse. So the response is corrected by two thirds of the change that r²SCAN shows from that mesh to a converged one, since HSE06's electronic permittivity changed by about that share in our tests. Uncorrected, its mean is 2.71.", "Electronic permittivity ε∞, with the ions held: 2.71 in the plane of a and b and 2.76 along c, with a mean of 2.73. Well below the gap and above the vibrations, the mean gives a refractive index of 1.651, and the birefringence is 0.014, with the higher index for a field along c.", "Born charges in e, as means over directions: Cs1 +1.20 (principal values +0.94, +0.94 and +1.74), Cs2 +1.29 (principal values +1.09, +1.24 and +1.55), Pb +2.96, Br −1.34 (principal values −2.05, −1.02 and −0.95).", "Static permittivity, with the ions free and the cell held: 10.0 in the plane of a and b and 9.30 along c, with a mean of 9.78. Of the 7.05 that the ions add to the mean, 2.26 comes from the vibration at 46 cm⁻¹ (kinetic energy 59% Cs and 40% Br), 1.07 from that at 79 cm⁻¹ (50% Pb, 40% Br and 10% Cs) and 1.06 from that at 73 cm⁻¹ (56% Br, 27% Pb and 17% Cs). The lowest vibration that adds 0.1 or more is at 28 cm⁻¹ (41% Cs, 30% Br and 29% Pb), and adds 0.14. The polar vibrations' mean frequency, weighted by what each adds and taken over inverse squares, is 48 cm⁻¹.", "Optical vibrations at Γ, without the longitudinal shift, run from 19 to 115 cm⁻¹, and number 63. The lowest one's kinetic energy is 64% Cs and 36% Br, and the highest one's 100% Br. With the field that a long polar wave brings, the highest frequency in any direction is 117 cm⁻¹, and that vibration's kinetic energy is 59% Br, 27% Pb and 15% Cs.", "The lowest frequency is too near zero to tell whether the crystal would distort, since for such a vibration a real one under 20 cm⁻¹ can't be told from an imaginary one."], "on_the_method": {"caveats": ["The lowest frequency is too near zero to tell whether the crystal would distort, since for such a vibration a real one under 20 cm⁻¹ can't be told from an imaginary one."]}}, "run_times": {"this_calculation": ["Our DFT code, B3LYP DFPT Γ-point phonons with their ground state (22 atoms, 4 k-points): 25 min on 32 vCPUs (Intel Xeon).", "Our DFT code, r²SCAN DFPT Γ-point phonons with their ground state, 2 runs (22 atoms): 29 s (4 k-points) and 1.7 min (3×3×3 k-mesh) on 16 vCPUs.", "Our DFT code, B3LYP single point (22 atoms, 4 k-points): 11 s on 16 vCPUs (AMD EPYC).", "Our DFT code, B3LYP DFPT permittivity and Born charges with their ground state (22 atoms, 4 k-points): 2.5 min on 32 vCPUs (AMD EPYC).", "Our DFT code, r²SCAN DFPT permittivity and Born charges with their ground state (22 atoms, 4 k-points): 43 s on 16 vCPUs (AMD EPYC).", "Our DFT code, r²SCAN DFPT permittivity and Born charges with their ground state (22 atoms, 3×3×3 k-mesh, 3×3×3 k-mesh for the density and further k-points of its own for the field's response): 19 s on 16 vCPUs (AMD EPYC).", "Together these used 16 vCPU-hours."]}}